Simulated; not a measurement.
{"formula": "CaLaCuSi3", "space_group": "Fmmm", "property": "phonon-limited electrical resistivity", "method": {"name": "Harmonic phonons and their coupling to the electrons by linear response in r²SCAN, without spin–orbit coupling, and then the Boltzmann equation, whose result our own script scales to the converged plasma energy", "program": "dft", "known_error": "In our tests it gave 0.35 to 1.6 times the measured resistivities of 37 compounds, and typically 0.85 times."}, "notes": ["The mesh of phonons stands for a supercell 14 Å wide. The electrons' smearing of 0.4 eV, with which the phonons were calculated, can hide a weak charge-density wave. For the sums over the Fermi surface, the phonons and their coupling were interpolated onto a much denser mesh.", "The resistivity that is given without an axis is the inverse of the conductivity's mean over directions, the mean free path is a mean too, and the plasma energy a root mean square.", "In our tests on 20 superconductors, λ in r²SCAN was typically 1.5 times the value inferred from experiment."], "caution": "Some of these results are doubtful; see the notes after them.", "values": {"resistivity_300K_microohm_cm": 46, "resistivity_by_axis_300K_microohm_cm": {"a": 44, "b": 92, "c": 32}, "resistivity_rise_300K_percent_per_K": 0.38, "resistivity_77K_microohm_cm": 6.1, "resistivity_of_8nm_wire_along_best_of_three_axes_300K_microohm_cm": 45, "current_weighted_mean_free_path_300K_nm": 5.5, "drude_lifetime_300K_fs": 11, "electronic_thermal_conductivity_by_wiedemann_franz_300K_W_per_m_K": 16, "plasma_energy_eV": 3.2, "plasma_energy_by_axis_eV": {"a": 3.2, "b": 2.3, "c": 3.8}, "root_mean_square_fermi_speed_1e6_m_per_s": 0.45, "states_of_both_spins_at_fermi_level_per_eV_per_atom": 0.4, "electron_phonon_coupling_lambda": 0.41, "transport_electron_phonon_coupling": 0.41, "phonon_energy_below_which_half_of_the_transport_coupling_lies_meV": 19, "phonon_energy_below_which_half_of_the_resistivity_at_77K_lies_meV": 18}, "structure": {"cell": {"a": 8.114, "b": 8.81, "c": 13.989}, "sites": [["Ca", "8f", 0.25, 0.25, 0.25], ["La", "8h", 0, 0.2439, 0], ["Cu", "8i", 0, 0, 0.3325], ["Si", "8i", 0, 0, 0.1692], ["Si", "16n", 0.2455, 0, 0.4151]], "relaxed_in": "r²SCAN", "starting_structure": "a calculated one from the Open Quantum Materials Database"}, "ground_state": {"method": "r²SCAN", "program": "dft", "energy_above_hull_meV_per_atom": 1, "magnetic_order": "none"}, "notes_on_the_results": {"notes": ["In μΩ cm, the resistivity is 1207 times the transport coupling, λ_tr, over the square of the plasma energy in eV, times 0.94 for how fully 300 K excites the phonons, and times 1.00 for the rest: the current favours the states that scatter least, and the bands change within kT of the Fermi level. The rise with temperature and the value at 77 K are by Ziman's formula, which at 77 K lay 10 to 80% above the full Boltzmann equation in our tests.", "The wire is a square one along c, the best of three directions at right angles, whose walls scatter every electron diffusely. Wires in other directions may differ: in our two tests on cubic metals, they gave up to 7% more in NiAl, and about twice as much in ReO₃.", "The mean free path isn't scaled to the converged plasma energy, and its convergence with the mesh for the Fermi surface wasn't checked. With an eighth of the points on the mesh for the Fermi surface, the resistivity comes out within 1%, and the wire's differs by 1%. The full mesh's density of states is within 3% of the converged one. The phonons' own mesh wasn't refined. The phonons were calculated directly at none of the wavevectors that would double the primitive cell, so an instability there could be missed."]}, "run_times": {"this_property": ["r²SCAN single point (12 atoms, 36 k-points): 13 s on 4 vCPUs (Intel Xeon).", "r²SCAN single point (12 atoms, 360 k-points): 13 s on 16 vCPUs (Intel Xeon).", "r²SCAN relaxation (12 atoms, 189 k-points, 4 steps): 13 s on 16 vCPUs (Intel Xeon).", "r²SCAN DFPT electron–phonon coupling with its ground state, Boltzmann resistivity and Eliashberg equations (12 atoms, 72 k-points, 9-point q-mesh, 1,944-point fine k- and q-mesh): 1.7 h on 60 vCPUs (Intel Xeon).", "Together these used 102 vCPU-hours."]}}